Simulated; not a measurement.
{"formula": "YCrIrO6", "space_group": "P-31c", "property": "electronic permittivity and Born charges", "method": {"name": "HSE06 perturbation theory, with the ions held, on the structure from r²SCAN+U (U = 1 eV on Cr), in its magnetic order", "program": "dft", "known_error": "In our tests of HSE06 on 15 magnetic insulators, beside four in which it gave no value or didn't finish, the electronic permittivity was typically 6% from the measured one, and no crystal's mean error was much over 10%, except in two compounds of Eu, whose values were 20 and 51% too high, but no tested crystal had a moment on a 4d or 5d metal."}, "notes": ["The indices and the reflectance, at normal incidence, hold well below the gap and above the vibrations, and the polarisability is by Clausius and Mossotti's relation. A single permittivity is a mean over directions, and the single index and the reflectance follow from the mean electronic permittivity. The principal indices are listed lowest first, and the birefringence is their spread.", "Tensors have x along a and y in the plane of a and b, and a Born tensor is that of the atom at its site's listed position, with a row for each direction of the field.", "The structure's stability wasn't tested in HSE06.", "The values leave out spin–orbit coupling.", "The remaining notes are on the crystal's structure and ground state.", "The magnetic orders were compared without spin–orbit coupling, which is strong on Ir, and can change which is lowest.", "r²SCAN+U can choose the wrong magnetic order, or give one to a crystal that really has none."], "caution": "Some of these results are doubtful; see the notes after them.", "structure": {"cell": {"a": 5.083, "c": 9.688}, "sites": [["Y", "2b", 0, 0, 0], ["Cr", "2c", "1/3", "2/3", 0.25], ["Ir", "2d", "2/3", "1/3", 0.25], ["O", "12i", 0.0027, 0.3631, 0.6405]], "relaxed_in": "r²SCAN+U (U = 1 eV on Cr)", "starting_structure": "a calculated one from the Open Quantum Materials Database"}, "values": {"electronic_permittivity": 7.28, "refractive_index": 2.7, "principal_refractive_indices": [2.313, 2.872, 2.872], "birefringence": 0.559, "reflectance_below_the_gap": 0.211, "electronic_polarisability_Å3_per_formula_unit": 17.5, "electronic_permittivity_tensor": [[8.25, 0, 0], [0, 8.25, 0], [0, 0, 5.35]], "born_charges_e": [{"site": "Y", "mean": 4.66, "tensor": [[3.75, -1.69, 0], [1.69, 3.75, 0], [0, 0, 6.46]]}, {"site": "Cr", "mean": 3.14, "tensor": [[3.82, 0, 0], [0, 3.82, 0], [0, 0, 1.78]]}, {"site": "Ir", "mean": 6.76, "tensor": [[7.46, 0, 0], [0, 7.46, 0], [0, 0, 5.36]]}, {"site": "O", "mean": -2.43, "tensor": [[-2.8, -1.64, -1.15], [-0.09, -2.21, -1.08], [0.1, -1.24, -2.27]]}]}, "ground_state": {"method": "r²SCAN+U", "program": "dft", "energy_above_hull_meV_per_atom": 46, "magnetic_order": "antiferromagnetic"}, "notes_on_the_results": {"notes": ["Where the gap without exact exchange is narrow or closed, as it is here, HSE06's electronic permittivity can be far off.", "The remaining notes are on the crystal's structure and ground state.", "The crystal has moments on Ir, which has no U, and in our tests on such compounds the gap in r²SCAN+U was typically a third of HSE06's."]}, "run_times": {"this_property": ["HSE06 single point (18 atoms, 48 k-points, spin-polarised): 75 s on 16 vCPUs (Intel Xeon).", "HSE06 DFPT permittivity and Born charges with their ground state (18 atoms, 48 k-points, further k-points of its own for the field's response, spin-polarised): 5.3 min on 32 vCPUs (Intel Xeon).", "Together these used 3.1 vCPU-hours."]}}